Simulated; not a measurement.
{"formula": "AgNb(PO4)2", "space_group": "C2/m", "property": "Seebeck coefficient against doping and temperature", "of": {"carriers": "electrons"}, "method": {"name": "Boltzmann equation at a constant relaxation time, on r²SCAN's bands with spin–orbit coupling", "program": "The DFT code and BoltzTraP2 26.3.1", "known_error": "In our only tests with gaps over 1 eV in r²SCAN, on three oxides and TiCoSb, whose gaps reach 2.2 eV, it fell short of all 14 measured coefficients, typically by a third."}, "notes": ["BoltzTraP2 interpolated the bands from 174 k-points that symmetry leaves distinct, and misses further points near the edges by about 1 meV.", "Each mass is that of one parabolic band with as many electrons and the same conductivity or Seebeck coefficient.", "While one sign of carrier conducts, the coefficient depends on how the relaxation time changes with energy, and not on its length. The second set of values has scattering in proportion to the density of states, which in doped crystals missed measurements by more, nearly always falling short, and sometimes had the wrong sign.", "The highest power factor is sought among the dopings of 10¹⁷ to 10²¹ per cm³ that give the coefficient the carriers' own sign, and leave the Fermi level within 0.5 eV of the gap.", "Doping only moves the Fermi level in the static crystal's bands, which is crude at 10²¹ per cm³. Phonon drag and polarons are left out, and whether the crystal can be so doped or so heated isn't calculated.", "The remaining notes are on the crystal's structure and ground state.", "r²SCAN puts Cu's and Ag's filled d levels too high, so such a compound's gap is typically 0.8 to 1.5 eV too narrow, and can close."], "caution": "Some of these results are doubtful; see the notes after them.", "values": {"net_doping_per_cm3": [1e+18, 1e+19, 1e+20, 1e+21], "seebeck_coefficient_microvolt_per_K": {"300 K": [-614, -416, -229, -91], "600 K": [-715, -517, -321, -140], "900 K": [-763, -565, -368, -176]}, "seebeck_coefficient_with_scattering_by_density_of_states_microvolt_per_K": {"300 K": [-538, -341, -159, -51], "600 K": [-645, -448, -254, -91], "900 K": [-703, -505, -308, -124]}, "seebeck_coefficient_by_axis_microvolt_per_K": {"best conducting": {"300 K": [-626, -428, -241, -100], "600 K": [-723, -525, -328, -140], "900 K": [-763, -565, -367, -172]}, "second": {"300 K": [-584, -387, -195, -36], "600 K": [-685, -487, -293, -141], "900 K": [-770, -572, -376, -207]}, "third": {"300 K": [-540, -343, -152, -21], "600 K": [-628, -430, -234, -54], "900 K": [-679, -482, -285, -96]}}, "conductivity_over_relaxation_time_1e18_per_ohm_m_s": {"300 K": [0.017, 0.17, 1.6, 13], "600 K": [0.013, 0.13, 1.3, 12], "900 K": [0.011, 0.11, 1.1, 9.5]}, "conductivity_over_relaxation_time_by_axis_1e18_per_ohm_m_s": {"best conducting": {"300 K": [0.037, 0.37, 3.7, 35], "600 K": [0.033, 0.33, 3.3, 30], "900 K": [0.027, 0.27, 2.7, 24]}, "second": {"300 K": [0.011, 0.11, 1.0, 4.9], "600 K": [0.0067, 0.067, 0.64, 4.4], "900 K": [0.0051, 0.05, 0.49, 4.2]}, "third": {"300 K": [0.0017, 0.017, 0.14, 0.44], "600 K": [0.00072, 0.0072, 0.065, 0.32], "900 K": [0.00039, 0.0038, 0.036, 0.23]}}, "undoped_seebeck_coefficient_microvolt_per_K": {"900 K": -852}, "undoped_seebeck_coefficient_with_scattering_by_density_of_states_microvolt_per_K": {"900 K": -998}, "undoped_seebeck_coefficient_by_axis_microvolt_per_K": {"best conducting": {"900 K": -1082}, "second": {"900 K": -688}, "third": {"900 K": 894}}, "undoped_conductivity_over_relaxation_time_1e18_per_ohm_m_s": {"900 K": 0.00016}, "undoped_conductivity_over_relaxation_time_by_axis_1e18_per_ohm_m_s": {"best conducting": {"900 K": 0.00035}, "second": {"900 K": 8e-05}, "third": {"900 K": 3.9e-05}}, "undoped_carriers_of_each_sign_per_cm3": {"900 K": 1.3e+16}, "fermi_level_above_the_conduction_band_bottom_eV": {"300 K": [-0.12, -0.06, 0.01, 0.12], "600 K": [-0.3, -0.18, -0.06, 0.09], "900 K": [-0.51, -0.33, -0.15, 0.05]}, "conductivity_mass_in_electron_masses": {"300 K": [1.7, 1.7, 1.8, 2.1], "600 K": [2.1, 2.1, 2.1, 2.4], "900 K": [2.6, 2.6, 2.7, 3.0]}, "seebeck_mass_in_electron_masses": {"300 K": [2.5, 2.5, 2.6, 3.2], "600 K": [2.8, 2.8, 2.8, 2.8], "900 K": [2.7, 2.7, 2.7, 2.6]}, "highest_power_factor_over_relaxation_time_1e10_W_per_m_K2_s": {"300 K": 12, "600 K": 23, "900 K": 29}, "doping_at_that_power_factor_per_cm3": {"300 K": 7e+20, "600 K": 7e+20, "900 K": 9e+20}, "seebeck_coefficient_at_that_power_factor_microvolt_per_K": {"300 K": -111, "600 K": -168, "900 K": -182}, "gap_of_these_bands_eV": 1.84}, "structure": {"cell": {"a": 8.635, "b": 5.275, "c": 8.038, "beta": 98.95}, "sites": [["Ag", "2a", 0, 0, 0], ["Nb", "2c", 0, 0, 0.5], ["P", "4i", 0.3177, 0, 0.2892], ["O", "4i", 0.1997, 0, 0.4176], ["O", "4i", 0.2401, 0, 0.1112], ["O", "8j", 0.076, 0.2647, 0.6672]], "relaxed_in": "r²SCAN", "starting_structure": "a calculated one from the Alexandria database"}, "ground_state": {"method": "r²SCAN", "program": "dft", "energy_above_hull_meV_per_atom": 16, "magnetic_order": "none"}, "notes_on_the_results": {"notes": ["The bands have a gap of 1.84 eV, against a gap of 1.89 eV without spin–orbit coupling.", "Within 0.3 eV of their bottom, the conduction bands have minima at Γ (one valley), at the zone-boundary point k = (1, 0, −0.5) (one valley, 0.10 eV higher) and at Γ (one valley, 0.24 eV higher). Here k is in the reciprocal axes of the conventional cell. Valleys with a barrier of under 15 meV between them count as one.", "The undoped values hang on the gap, and the coefficient above all on the assumption that electrons and holes have the same relaxation time. At 900 K they hold only for a perfect crystal, since a real one's defects can outnumber so few carriers. At 900 K the coefficient can be tens of μV/K off, since the sums count no state over 18 kT from the Fermi level. At 300 and 600 K the gap is too wide for the sums to give them.", "The values without an axis are for grains of all orientations side by side. In so low a symmetry the axes are the conductivity's principal ones, which are found anew at each doping and temperature. It can conduct under 5% as well along the third as it does at best, so the coefficient there is of little use."]}, "run_times": {"this_property": ["r²SCAN+SOC single point with band energies, 2 runs (12 atoms, 63 k-points): 14 s (bands at 72 k-points) and 20 s (bands at 138 k-points) on 16 vCPUs (AMD EPYC).", "BoltzTraP2, band interpolation and Boltzmann transport (12 atoms, 7 bands, 174 irreducible k-points): 4 s on 4 vCPUs (Intel Xeon).", "BoltzTraP2, band interpolation and search for valleys (12 atoms, 7 bands, 174 irreducible k-points): 2 s on 4 vCPUs (Intel Xeon).", "Together these used 9.5 vCPU-minutes."]}}